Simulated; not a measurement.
{"formula": "C14H15N3", "space_group": "Cc", "property": "electric field gradients and quadrupole couplings", "method": {"name": "r²SCAN+rVV10", "program": "dft", "known_error": "In our tests on 74 crystals, 83 quadrupole couplings of various elements lay typically 10% from the measured ones, and within 25% four times in five, though small ones can be far off."}, "notes": ["The gradients are for atoms at rest. Vzz is the tensor's principal value of largest size. A coupling is the size of eQVzz/h, for the isotope's tabulated quadrupole moment Q (Stone, IAEA, INDC(NDS)-0833, 2021). A site's number counts its element's sites in the structure's order.", "Our tests had no ²H, and no ¹⁴N in a molecule. Where water or a CH₃, NH₃ or NH₄ group turns, a measured coupling is an average, and can be far smaller.", "The remaining notes are on the crystal's structure and ground state.", "In a crystal of molecules, the gap in r²SCAN+rVV10 was typically 35 to 45% narrower than by G₀W₀ in our tests."], "caution": "Some of these results are doubtful; see the notes after them.", "values": {"sites": {"C1": {"Vzz_1e21_V_per_m2": 1.87, "asymmetry": 0.89}, "C2": {"Vzz_1e21_V_per_m2": 2.28, "asymmetry": 0.23}, "C3": {"Vzz_1e21_V_per_m2": 3.05, "asymmetry": 0.16}, "C4": {"Vzz_1e21_V_per_m2": -2.68, "asymmetry": 0.76}, "C5": {"Vzz_1e21_V_per_m2": 2.44, "asymmetry": 0.17}, "C6": {"Vzz_1e21_V_per_m2": 2.05, "asymmetry": 0.38}, "C7": {"Vzz_1e21_V_per_m2": 2.96, "asymmetry": 0.18}, "C8": {"Vzz_1e21_V_per_m2": -2.98, "asymmetry": 0.24}, "C9": {"Vzz_1e21_V_per_m2": 2.13, "asymmetry": 0.36}, "C10": {"Vzz_1e21_V_per_m2": 2.34, "asymmetry": 0.26}, "C11": {"Vzz_1e21_V_per_m2": 3.24, "asymmetry": 0.05}, "C12": {"Vzz_1e21_V_per_m2": 3.04, "asymmetry": 0.1}, "C13": {"Vzz_1e21_V_per_m2": 3.0, "asymmetry": 0.15}, "C14": {"Vzz_1e21_V_per_m2": 2.45, "asymmetry": 0.18}, "H1": {"Vzz_1e21_V_per_m2": 2.93, "asymmetry": 0.06, "isotope": "2H", "quadrupole_coupling_size_MHz": 0.203, "highest_NQR_line_MHz": 0.155}, "H2": {"Vzz_1e21_V_per_m2": 2.45, "asymmetry": 0.26, "isotope": "2H", "quadrupole_coupling_size_MHz": 0.17, "highest_NQR_line_MHz": 0.138}, "H3": {"Vzz_1e21_V_per_m2": 2.84, "asymmetry": 0.06, "isotope": "2H", "quadrupole_coupling_size_MHz": 0.196, "highest_NQR_line_MHz": 0.15}, "H4": {"Vzz_1e21_V_per_m2": 2.95, "asymmetry": 0.07, "isotope": "2H", "quadrupole_coupling_size_MHz": 0.204, "highest_NQR_line_MHz": 0.157}, "H5": {"Vzz_1e21_V_per_m2": 2.87, "asymmetry": 0.08, "isotope": "2H", "quadrupole_coupling_size_MHz": 0.199, "highest_NQR_line_MHz": 0.153}, "H6": {"Vzz_1e21_V_per_m2": 2.86, "asymmetry": 0.07, "isotope": "2H", "quadrupole_coupling_size_MHz": 0.198, "highest_NQR_line_MHz": 0.152}, "H7": {"Vzz_1e21_V_per_m2": 2.85, "asymmetry": 0.06, "isotope": "2H", "quadrupole_coupling_size_MHz": 0.197, "highest_NQR_line_MHz": 0.151}, "H8": {"Vzz_1e21_V_per_m2": 2.89, "asymmetry": 0.08, "isotope": "2H", "quadrupole_coupling_size_MHz": 0.2, "highest_NQR_line_MHz": 0.154}, "H9": {"Vzz_1e21_V_per_m2": 2.8, "asymmetry": 0.07, "isotope": "2H", "quadrupole_coupling_size_MHz": 0.193, "highest_NQR_line_MHz": 0.148}, "H10": {"Vzz_1e21_V_per_m2": 2.78, "asymmetry": 0.07, "isotope": "2H", "quadrupole_coupling_size_MHz": 0.192, "highest_NQR_line_MHz": 0.148}, "H11": {"Vzz_1e21_V_per_m2": 2.83, "asymmetry": 0.06, "isotope": "2H", "quadrupole_coupling_size_MHz": 0.196, "highest_NQR_line_MHz": 0.15}, "H12": {"Vzz_1e21_V_per_m2": 2.71, "asymmetry": 0.07, "isotope": "2H", "quadrupole_coupling_size_MHz": 0.187, "highest_NQR_line_MHz": 0.144}, "H13": {"Vzz_1e21_V_per_m2": 3.69, "asymmetry": 0.2, "isotope": "2H", "quadrupole_coupling_size_MHz": 0.255, "highest_NQR_line_MHz": 0.204}, "H14": {"Vzz_1e21_V_per_m2": 2.87, "asymmetry": 0.08, "isotope": "2H", "quadrupole_coupling_size_MHz": 0.198, "highest_NQR_line_MHz": 0.153}, "H15": {"Vzz_1e21_V_per_m2": 2.89, "asymmetry": 0.06, "isotope": "2H", "quadrupole_coupling_size_MHz": 0.2, "highest_NQR_line_MHz": 0.153}, "N1": {"Vzz_1e21_V_per_m2": 6.46, "asymmetry": 0.38, "Vzz_axis": "at 29° to its shortest bond (to C)", "isotope": "14N", "quadrupole_coupling_size_MHz": 3.19, "highest_NQR_line_MHz": 2.7}, "N2": {"Vzz_1e21_V_per_m2": -8.31, "asymmetry": 0.47, "Vzz_axis": "at 83° to the line to its nearest atom, an H", "isotope": "14N", "quadrupole_coupling_size_MHz": 4.11, "highest_NQR_line_MHz": 3.57}, "N3": {"Vzz_1e21_V_per_m2": -9.57, "asymmetry": 0.12, "Vzz_axis": "at 88° to the line to its nearest atom, an H", "isotope": "14N", "quadrupole_coupling_size_MHz": 4.73, "highest_NQR_line_MHz": 3.7}}}, "structure": {"cell": {"a": 10.809, "b": 12.367, "c": 9.298, "beta": 114.61}, "sites": [["C", "4a", 0, 0.0249, 0], ["C", "4a", 0, 0.2653, 0.0365], ["C", "4a", 0.0344, 0.373, 0.073], ["C", "4a", 0.0515, 0.185, 0.1536], ["C", "4a", 0.1235, 0.4034, 0.2254], ["C", "4a", 0.1404, 0.2167, 0.3069], ["C", "4a", 0.1768, 0.3245, 0.3413], ["C", "4a", 0.1951, 0.0919, 0.9493], ["C", "4a", 0.2299, 0.1271, 0.8275], ["C", "4a", 0.2932, 0.0955, 0.1056], ["C", "4a", 0.3245, 0.4074, 0.0218], ["C", "4a", 0.361, 0.1622, 0.8609], ["C", "4a", 0.4228, 0.134, 0.1377], ["C", "4a", 0.4581, 0.1664, 0.0167], ["H", "4a", 0.0602, 0.3055, 0.5434], ["H", "4a", 0.0297, 0.007, 0.7975], ["H", "4a", -0.009, 0.4347, -0.0174], ["H", "4a", 0.1508, 0.4876, 0.2526], ["H", "4a", 0.1532, 0.1251, 0.7065], ["H", "4a", 0.1833, 0.1553, 0.3979], ["H", "4a", 0.2478, 0.3467, 0.4601], ["H", "4a", 0.2693, 0.0664, 0.2007], ["H", "4a", 0.2721, 0.4793, 0.0354], ["H", "4a", 0.2503, 0.3504, 0.9432], ["H", "4a", 0.3876, 0.1857, 0.7647], ["H", "4a", 0.3748, 0.3687, 0.1376], ["H", "4a", 0.4336, 0.3837, 0.88], ["H", "4a", 0.4309, 0.2578, 0.4176], ["H", "4a", 0.498, 0.1368, 0.2592], ["N", "4a", 0.0096, 0.0776, 0.1261], ["N", "4a", 0.0647, 0.0484, 0.9043], ["N", "4a", 0.4185, 0.4366, 0.9539]], "relaxed_in": "r²SCAN+rVV10", "starting_structure": "a measured one from the Crystallography Open Database"}, "ground_state": {"method": "r²SCAN+rVV10", "program": "dft", "energy_above_hull_meV_per_atom": 158, "magnetic_order": "none"}, "notes_on_the_results": {"notes": ["By Löwdin's projections, N1's p orbital along the axis of Vzz holds 1.12 electrons, and the two across it 1.48 each on average; N2's p orbital along the axis of Vzz holds 1.64 electrons, and the two across it 1.23 each on average; N3's p orbital along the axis of Vzz holds 1.67 electrons, and the two across it 1.22 each on average. These counts move charge from anions to cations, so they compare only between sites with like neighbours, and to about 0.03 electron. In our tests such counts followed large changes of a gradient, but not always those of about 10%.", "Where the asymmetry is near 1, Vzz's sign and axis say little.", "The remaining notes are on the crystal's structure and ground state.", "Its volume ends 8% smaller than in the measured structure from which it began. The calculation leaves out thermal and zero-point expansion."]}, "run_times": {"this_property": ["r²SCAN+rVV10 single point with electric field gradients (64 atoms, 84 k-points): 32 s on 16 vCPUs (AMD EPYC).", "r²SCAN+rVV10 single point (64 atoms, 84 k-points): 60 s on 16 vCPUs (Intel Xeon).", "Together these used 25 vCPU-minutes."]}}